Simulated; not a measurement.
{"formula": "Na2PO3F", "space_group": "P2_12_12_1", "property": "Bader charges", "method": {"name": "r²SCAN, with Bader's analysis of the density", "program": "our DFT code", "known_error": "In our tests on over 100 crystals, our DFT code's and VASP's mean charges of an element differed by 0.01 e in the median, and by about 0.3 e at most, in perchlorates, where our DFT code's match a calculation with all the electrons."}, "notes": ["A Bader charge is not an oxidation state: in a salt it's usually smaller, and in an alloy it also counts how the atoms share the space.", "Our own script averages the atoms' charges, and gives any maximum of the density on a bond between two like atoms of a non-metal or metalloid to those atoms.", "The remaining notes are on the crystal's structure and ground state.", "The gap in r²SCAN is typically 20 to 30% too narrow, by our tests."], "values": {"mean_charges_e": {"Na": 0.9, "P": 3.86, "O": -1.6, "F": -0.87}, "mean_basin_volumes_Å3": {"Na": 8.6, "P": 2.9, "O": 17.8, "F": 14.4}}, "structure": {"cell": {"a": 5.39, "b": 6.883, "c": 18.934}, "sites": [["Na", "4a", 0.2194, 0.0597, 0.3098], ["Na", "4a", 0.24, 0.7759, 0.1344], ["Na", "4a", 0.2306, 0.4129, 0.4628], ["Na", "4a", 0.2449, 0.2882, 0.1226], ["P", "4a", 0.198, 0.473, 0.7899], ["P", "4a", 0.2475, 0.0254, 0.968], ["O", "4a", 0.0079, 0.0378, 0.4367], ["O", "4a", 0.0251, 0.9567, 0.9262], ["O", "4a", 0.0789, 0.9475, 0.7014], ["O", "4a", 0.1882, 0.3794, 0.3392], ["O", "4a", 0.2135, 0.5214, 0.2144], ["O", "4a", 0.2252, -0.002, 0.0467], ["F", "4a", 0.1856, 0.7314, 0.3185], ["F", "4a", 0.2429, 0.2585, 0.9589]], "relaxed_in": "r²SCAN", "starting_structure": "a calculated one from the Materials Project"}, "ground_state": {"method": "r²SCAN", "program": "our DFT code", "energy_above_hull_meV_per_atom": 15, "magnetic_order": "none"}, "run_times": {"this_property": ["Our DFT code, r²SCAN single point with Bader charges (56 atoms, 60 k-points): 57 s on 16 vCPUs (AMD EPYC)."]}}